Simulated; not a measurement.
{"formula": "Rb3N2F9", "space_group": "P321", "property": "effective masses", "method": {"name": "r²SCAN+rVV10 without spin–orbit coupling or phonons, as the bare bands' conductivity masses, averaged over each edge's carriers at 300 K", "program": "The DFT code and BoltzTraP2 26.3.1", "known_error": "We have no test on bands as narrow as its holes', whose masses depend strongly on the functional, and whose real carriers often hop as small polarons, while in our tests the electrons' masses of 12 semiconductors were 8% off HSE06's."}, "notes": ["A carrier's mass is the harmonic mean over directions.", "The distance to the next band is the least at one k-point, among the states within 0.1 eV of the edge.", "A density-of-states mass gives the effective density of states at 300 K, and can lie under the conductivity mass where a band isn't parabolic.", "Values are capped at 50 mₑ. A heavier mass is only rough, and the interpolation's noise can make it far too light.", "The remaining notes are on the crystal's structure and ground state.", "The gap of a halide in r²SCAN+rVV10 is typically 25 to 35% too narrow, by our tests."], "caution": "The crystal's structure or ground state is in some doubt; see the notes after the results.", "values": {"electron_mass_mₑ": 2.9, "electron_masses_by_direction_mₑ": {"in the ab plane": 2.4, "along c": 5.1}, "electron_density_of_states_mass_mₑ": 2.5, "effective_density_of_conduction_states_at_300_K_per_cm3": 1e+20, "conduction_bottom_at": "Γ", "distance_to_the_next_conduction_band_eV": 0.32, "hole_mass_mₑ": "over 50", "hole_masses_by_direction_mₑ": {"in the ab plane": "over 50", "along c": "over 50"}, "hole_density_of_states_mass_mₑ": "over 50", "valence_top_at": "K", "distance_to_the_next_valence_band_eV": 0.0}, "structure": {"cell": {"a": 7.041, "c": 6.678}, "sites": [["Rb", "1a", 0, 0, 0], ["Rb", "2d", "1/3", "2/3", 0.1987], ["N", "2d", "1/3", "2/3", 0.7484], ["F", "3e", 0.3683, 0, 0], ["F", "6g", 0.1693, 0.688, 0.6517]], "relaxed_in": "r²SCAN+rVV10", "starting_structure": "a calculated one, made by putting other elements into a structure from the Materials Project or the Crystallography Open Database and relaxing it with the learned potential PET-OMat"}, "ground_state": {"method": "r²SCAN+rVV10", "program": "dft", "energy_above_hull_meV_per_atom": 109, "magnetic_order": "none"}, "notes_on_the_results": {"notes": ["Holes, whose edge lies at K: 100 mₑ in the ab plane and 1300 along c, with a harmonic mean of 150. Their density-of-states mass, with all bands and valleys, is 52 mₑ. Two bands meet at the edge, to within 5 meV.", "The remaining notes are on the crystal's structure and ground state.", "The crystal's strongest bonds, judged by their lengths, formed layers before its relaxation, and now form a three-dimensional network."]}, "run_times": {"this_property": ["r²SCAN+rVV10 single point with band energies, 2 runs (14 atoms, 48 k-points): 12 s (bands at 1 k-point) and 26 s (bands at 27 k-points) on 4 vCPUs (Intel Xeon).", "r²SCAN+rVV10 single point with band energies, 3 runs (14 atoms, 48 k-points): from 13 s to 20 s (both of those: bands at 320 k-points) on 16 vCPUs, summing to 48 s.", "BoltzTraP2, band interpolation and Boltzmann transport (14 atoms, 12 bands, 111 irreducible k-points): 6 s on 4 vCPUs (AMD EPYC).", "Together these used 16 vCPU-minutes."]}}